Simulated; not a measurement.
{"formula": "MnICl", "space_group": "P2_1/m", "property": "effective masses", "method": {"name": "r²SCAN+U+rVV10 without spin–orbit coupling or phonons, as the bare bands' conductivity masses, averaged over each edge's carriers at 300 K", "program": "The DFT code and BoltzTraP2 26.3.1", "known_error": "We have no test on magnets, whose masses depend strongly on the functional and the U."}, "notes": ["The layers lie in the ab plane.", "A carrier's mass is the harmonic mean over directions.", "The distance to the next band is the least at one k-point, among the states within 0.1 eV of the edge.", "Spin–orbit coupling on its heavy atoms can change the masses markedly.", "The moments are held in their order, which a real crystal may have lost at 300 K. Another order, even of nearly the same energy, can halve or double a heavy mass.", "Values are capped at 50 mₑ. A heavier mass is only rough, and the interpolation's noise can make it far too light.", "These masses can depend strongly on the U, and with the same U two codes differed by a quarter in one of our tests. Real carriers in such a crystal may hop as small polarons, which are left out.", "The remaining notes are on the crystal's structure and ground state.", "In our tests on five chlorides and bromides, the gap in r²SCAN with a U was up to 1.5 eV too narrow.", "r²SCAN+U+rVV10 can choose the wrong magnetic order, or give one to a crystal that really has none."], "structure": {"cell": {"a": 6.697, "b": 3.953, "c": 6.737, "beta": 96.02}, "sites": [["Mn", "2e", 0.241, 0.25, 0.0027], ["I", "2e", 0.6108, 0.25, 0.2608], ["Cl", "2e", 0.8953, 0.25, 0.8042]], "relaxed_in": "r²SCAN+U+rVV10 (U = 1.7 eV on Mn)", "starting_structure": "a calculated one from the Open Quantum Materials Database"}, "values": {"electron_mass_mₑ": 1.9, "electron_masses_by_direction_mₑ": {"along b": 0.62, "along c": "over 50", "normal to the bc plane": "over 50"}, "electron_mass_within_layers_mₑ": 1.2, "electron_density_of_states_mass_mₑ": 4.7, "effective_density_of_conduction_states_at_300_K_per_cm3": 2.5e+20, "distance_to_the_next_conduction_band_of_its_spin_eV": 0.18, "hole_mass_mₑ": 0.81, "hole_masses_by_direction_mₑ": {"along b": 0.29, "at 10° from c": 4.4, "at 10° from the normal to the bc plane": 12}, "hole_mass_within_layers_mₑ": 0.57, "hole_density_of_states_mass_mₑ": 1.6, "effective_density_of_valence_states_at_300_K_per_cm3": 5.3e+19, "distance_to_the_next_valence_band_of_its_spin_eV": 0.06}, "ground_state": {"method": "r²SCAN+U+rVV10", "program": "dft", "energy_above_hull_meV_per_atom": 22, "magnetic_order": "antiferromagnetic"}, "notes_on_the_results": {"notes": ["Electrons: 0.62 mₑ along b, 70 along c and over 560 normal to the bc plane, with a harmonic mean of 1.85. Within the layers the mass runs from 0.62 mₑ along b to 510 along a, with a harmonic mean of 1.25, or 1.23 with the heavier counted as 50. Their density-of-states mass, with all bands and valleys, is 4.66 mₑ. At the edge's own wavevector, the next band of its spin lies 0.23 eV higher. Among the states within 0.1 eV of the edge, that vertical distance falls to about 0.18 eV.", "The magnetic cell is twice as large as the crystal's primitive cell. That folds the bands, so the next band can be the same one, brought from another wavevector."]}, "run_times": {"this_property": ["r²SCAN+U+rVV10 single point with band energies, 6 runs (12 atoms, 120 k-points, spin-polarised): from 12 s (bands at 50 k-points) to 72 s (bands at 257 k-points) on 16 vCPUs, summing to 4.7 min.", "BoltzTraP2, band interpolation and Boltzmann transport (12 atoms, 12 bands, 764 irreducible k-points): 36 s on 4 vCPUs (AMD EPYC).", "Together these used 78 vCPU-minutes."]}}